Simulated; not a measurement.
{"formula": "CoS", "space_group": "P6_3/mmc", "property": "relaxed structure and formation energy", "method": {"name": "r²SCAN", "program": "dft", "known_error": "On magnetic metals in our tests, it missed measured formation enthalpies by 0.08 eV per atom and volumes by 2% on average. Its competing phases and elements may have used any of our builds. Put on one zero, their energies agreed within 0.13 meV per atom in nine of ten, but about one magnetic run in fifty ended in another state."}, "notes": ["The hull is built from a list of measured and predicted phases of these elements, in the same method. Most of those were relaxed by a learned potential and then loosely by DFT, which in a few left the potential's cell as it was.", "In our tests the cohesive energies of 22 transition metals missed by 0.4 eV per atom on average, and a compound carries its elements' errors in proportion.", "The states at the Fermi level are averaged over about 0.1 eV.", "A real form can lie above another if it is made at high pressure or temperature. DFT can also misrank two forms, as r²SCAN puts rutile above anatase, and hcp Co above bcc.", "A non-collinear magnetic order, of which none was calculated, may be lower.", "Without a U, r²SCAN can turn an insulating sulfide or selenide with moments into a metal, as r²SCAN did GaV₄S₈ in our tests, though most such metals had no gap in HSE06 either.", "r²SCAN can give a metal moments that are too large, or that the real one lacks, and can choose the wrong order."], "caution": "Some of these results are doubtful; see the notes after them.", "values": {"formation_energy_eV_per_atom": -0.371, "energy_above_hull_meV_per_atom": 139, "cohesive_energy_eV_per_atom": 4.21, "band_gap_eV": 0.0, "states_at_fermi_level_per_eV_per_atom": 0.52, "unenhanced_sommerfeld_coefficient_mJ_per_K2_per_mol_of_atoms": 1.23, "density_g_per_cm3": 5.78, "volume_Å3_per_atom": 13.08, "magnetic_order": "antiferromagnetic", "kind_of_order_is_decided_in_this_method": true, "net_moment_μB_per_formula_unit": 0.0, "dimensions_of_bonding": 3, "is_polar": false, "nearest_neighbours_Å": {"Co–S": 2.36}, "neighbours": {"Co": "6 S at 2.36 Å and 2 Co at 2.58 Å [CoS₆ octahedron]", "S": "6 Co at 2.36 Å"}, "lowest_mixture_of_other_formulas": [{"formula": "Co3S4", "space_group": "Fd-3m", "share_of_atoms": 0.875, "formation_energy_eV_per_atom": -0.541, "structure_is_from": "the Materials Project"}, {"formula": "Co", "share_of_atoms": 0.125}], "energy_above_that_mixture_meV_per_atom": 102}, "measured": ["Measured: cohesive energy 4.1 eV per atom.", "Measured: cohesive energy 805 kJ/mol, or 4.17 eV per atom (heats of formation).", "Measured: cohesive energy 805 kJ/mol (heats of formation).", "Measured: density 5.45 g/cm³ (sulfur-rich CoS1+x, x = 0.04-0.13).", "Measured: density 5.95 g/cm³.", "Measured: formation enthalpy -20.2 kcal/mol (298 K).", "Measured: formation enthalpy -80.8 kJ/mol (298 K).", "Measured: formation enthalpy -19.8 kcal/mol, or -0.429 eV/atom (β, 298 K).", "Measured: volume 12.66 Å³/atom (diffraction)."], "structure": {"cell": {"a": 3.419, "c": 5.168}, "sites": [["Co", "2a", 0, 0, 0], ["S", "2c", "1/3", "2/3", 0.25]], "relaxed_in": "r²SCAN", "before_relaxation": {"source": "a calculated one from the Materials Project", "space_group": "P6_3/mmc", "cell": {"a": 3.347, "c": 5.139}, "sites": [["Co", "2a", 0, 0, 0], ["S", "2c", "1/3", "2/3", 0.25]]}}, "notes_on_the_results": {"notes": ["A learned potential took the relaxation's first steps, and DFT finished it. Its relaxation looked for no distortion of lower symmetry, except any that an order of spins or orbitals brings. A separate calculation of its harmonic phonons, in the same method, gave an imaginary mode. That may mean that the crystal would distort at 0 K, but in a metal or a magnet it can also be only an error of that calculation. These values are for the structure as given.", "Through its 6 S, Co shares faces with 2 Co, edges with 6 Co, and corners with 12 Co (Co–S–Co 131°).", "The formation energy is relative to ferromagnetic fcc Co (lower in r²SCAN than its usual form) and orthorhombic S₈.", "The crystal lies 139 meV per atom above another structure of this formula, one from our own calculations in space group F-43m. That structure has a formation energy of −0.510 eV per atom and 17.7 Å³ per atom, and is listed with 2 atoms in its primitive cell. On its own mesh of k-points, that structure's gap is 0.8 eV in r²SCAN (a full calculation may find another magnetic order, and a gap that differs by about 1 eV).", "The relaxed crystal is itself among the listed phases, one from the Materials Project, and the Materials Project or the COD lists a sample in its space group.", "In its magnetic order, a distortion strains the crystal by up to 0.2% and shifts atoms by up to 0.02 Å, which is averaged out in the structure that is given. Before that averaging, Co has 6 S (4 at 2.35 and 2 at 2.38 Å)."]}, "run_times": {"relaxation_and_ground_state": ["r²SCAN single point, 13 runs: from 3 s (4 atoms, 245 k-points, spin-polarised) to 20 s (8 atoms, 576 k-points, spin-polarised, light settings) on 4 vCPUs (AMD EPYC), summing to 2.4 min.", "r²SCAN single point, 7 runs (spin-polarised): from 6 s (8 atoms, 576 k-points, light settings) to 15 s (16 atoms, 288 k-points, light settings) on 16 vCPUs (AMD EPYC), summing to 65 s.", "r²SCAN relaxation, 2 runs (4 atoms, spin-polarised, 6 steps): 12 s (384 k-points) and 13 s (968 k-points) on 4 vCPUs (AMD EPYC).", "r²SCAN relaxation, 6 runs (spin-polarised): from 6 s (8 atoms, 360 k-points, 6 steps) to 19 s (4 atoms, 4,500 k-points, 5 steps) on 16 vCPUs (AMD EPYC), summing to 67 s.", "r²SCAN single point with band energies (8 atoms, 840 k-points, bands at 345 k-points, spin-polarised): 12 s on 16 vCPUs (AMD EPYC).", "Together these used 50 vCPU-minutes."]}}